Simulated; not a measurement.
{"formula": "Rb2ZnCl4", "space_group": "Pnma", "property": "relaxed structure and formation energy", "method": {"name": "r²SCAN+rVV10", "program": "dft", "known_error": "On compounds with a large volume per atom in our tests, it missed measured formation enthalpies by 0.06 eV per atom and volumes by 1.7% on average. Its competing phases and elements may have used one too. Put on one zero, their energies agreed within 0.13 meV per atom in nine of ten, but about one magnetic run in fifty ended in another state."}, "notes": ["A learned potential took the relaxation's first steps, and DFT finished it. No distortion of lower symmetry was looked for, except any that an order of spins or orbitals brings, so the crystal may be unstable against one.", "The hull is built from a list of measured and predicted phases of these elements, in the same method. Most of those were relaxed by a learned potential and then loosely by DFT, which in a few left the potential's cell as it was.", "A label such as Rb1 counts that element's sites, in the structure's order.", "The formation energy is relative to bcc Rb, hcp Zn and Cl₂ molecules.", "The gap of a halide in r²SCAN+rVV10 is typically 25 to 35% too narrow, by our tests."], "values": {"formation_energy_eV_per_atom": -1.991, "energy_above_hull_meV_per_atom": 0, "cohesive_energy_eV_per_atom": 3.22, "band_gap_eV": 5.15, "gap_is_direct": true, "least_direct_gap_eV": 5.15, "density_g_per_cm3": 3.07, "volume_Å3_per_atom": 29.25, "magnetic_order": "none", "dimensions_of_bonding": 3, "is_polar": false, "nearest_neighbours_Å": {"Zn–Cl": 2.25, "Rb–Cl": 3.25}, "neighbours": {"Rb1": "9 Cl at 3.25 to 3.71 Å", "Rb2": "8 Cl at 3.29 to 3.66 Å [3 more Cl at 4.13 to 4.24 Å]", "Zn": "4 Cl (3 at 2.25 and 1 at 2.27 Å) [ZnCl₄ tetrahedron, angles 105 to 116°]", "Cl1": "1 Zn at 2.25 Å and 4 Rb (1 at 3.29, 1 at 3.32 and 2 at 3.71 Å)", "Cl2": "1 Zn at 2.27 Å and 5 Rb at 3.25 to 3.66 Å", "Cl3": "1 Zn at 2.25 Å and 4 Rb at 3.30 to 3.51 Å"}, "shortest_distances_of_other_pairs_Å": {"Rb–Zn": 3.7}, "lowest_mixture_of_other_formulas": [{"formula": "Rb3ZnCl5", "space_group": "I4/mcm", "share_of_atoms": 0.857, "formation_energy_eV_per_atom": -2.065, "structure_is_by_analogy": true}, {"formula": "ZnCl2", "space_group": "P4_2/nmc", "share_of_atoms": 0.143, "formation_energy_eV_per_atom": -1.424, "structure_is_from": "the Materials Project"}], "energy_above_that_mixture_meV_per_atom": -18}, "measured": ["Measured: volume 30.21 Å³/atom (diffraction).", "Measured: volume 29.95 Å³/atom (diffraction)."], "structure": {"cell": {"a": 9.23, "b": 7.092, "c": 12.513}, "sites": [["Rb", "4c", 0.0201, 0.25, 0.1743], ["Rb", "4c", 0.3726, 0.25, 0.9128], ["Zn", "4c", 0.2737, 0.25, 0.5763], ["Cl", "4c", 0.0161, 0.25, 0.9088], ["Cl", "4c", 0.1853, 0.25, 0.4074], ["Cl", "8d", 0.1757, 0.506, 0.6541]], "relaxed_in": "r²SCAN+rVV10", "before_relaxation": {"source": "a calculated one from the Materials Project", "space_group": "Pnma", "cell": {"a": 9.285, "b": 7.227, "c": 12.775}, "sites": [["Rb", "4c", 0.016, 0.25, 0.1775], ["Rb", "4c", 0.3734, 0.25, 0.9187], ["Zn", "4c", 0.2754, 0.25, 0.5773], ["Cl", "4c", 0.017, 0.25, 0.914], ["Cl", "4c", 0.1832, 0.25, 0.412], ["Cl", "8d", 0.1802, 0.5031, 0.6546]]}}, "notes_on_the_results": {"notes": ["Another structure of this formula, one from the Materials Project in space group Pna2_1, lies 1 meV per atom below the crystal, which counts as a tie, and has nearly the same volume.", "No moments survive from a start with parallel spins.", "The band gap is direct, at Γ."]}, "run_times": {"relaxation_and_ground_state": ["The learned potential PET-MAD, first guess at the structure, which DFT may not use (28 atoms): 13 s on 4 vCPUs (Intel Xeon).", "r²SCAN+rVV10 single point, 2 runs (28 atoms): 11 s (48 k-points) and 14 s (12 k-points, spin-polarised) on 16 vCPUs (AMD EPYC).", "r²SCAN+rVV10 relaxation (28 atoms, 12 k-points, 5 steps): 16 s on 16 vCPUs (AMD EPYC).", "r²SCAN+rVV10 single point with band energies, 2 runs (28 atoms, 12 k-points): 9 s (bands at 4 k-points) and 46 s (bands at 44 k-points) on 16 vCPUs (AMD EPYC).", "Together these used 26 vCPU-minutes."]}}